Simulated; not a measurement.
{"formula": "Ti4Zn2CN", "space_group": "P-3m1", "property": "Bader charges", "method": {"name": "r²SCAN, with Bader's analysis of the density", "program": "our DFT code", "known_error": "In our tests on over 100 crystals, our DFT code's and VASP's mean charges of an element differed by 0.01 e in the median, and by about 0.3 e at most, in perchlorates, where our DFT code's match a calculation with all the electrons."}, "notes": ["A Bader charge is not an oxidation state: in a salt it's usually smaller, and in an alloy it also counts how the atoms share the space.", "Our own script averages the atoms' charges, and gives any maximum of the density on a bond between two like atoms of a non-metal or metalloid to those atoms.", "Electrons between the atoms, as in an electride, count as an atom's unless the density has a maximum there."], "structure": {"cell": {"a": 3.024, "c": 13.489}, "sites": [["Ti", "2d", "1/3", "2/3", 0.0857], ["Ti", "2d", "1/3", "2/3", 0.4168], ["Zn", "2d", "1/3", "2/3", 0.7473], ["C", "1a", 0, 0, 0], ["N", "1b", 0, 0, 0.5]], "relaxed_in": "r²SCAN", "starting_structure": "a calculated one from the Open Quantum Materials Database"}, "values": {"mean_charges_e": {"Ti": 1.46, "Zn": -0.92, "C": -2.07, "N": -1.93}, "mean_basin_volumes_Å3": {"Ti": 10.1, "Zn": 21.1, "C": 12.8, "N": 11.4}}, "ground_state": {"method": "r²SCAN", "program": "our DFT code", "energy_above_hull_meV_per_atom": 64, "magnetic_order": "none"}, "run_times": {"this_property": ["Our DFT code, r²SCAN single point with Bader charges (8 atoms, 972 k-points): 24 s on 4 vCPUs (AMD EPYC)."]}}